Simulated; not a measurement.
{"formula": "La2Pd3P4", "space_group": "P-4m2", "property": "orbital make-up of the electronic states", "method": {"name": "r²SCAN, with Löwdin's projections of the states", "program": "our DFT code", "known_error": "In our tests on 61 crystals, our DFT code and VASP agreed within 0.05 eV on a centre and 1 point on a share nine times in ten, but another choice of orbitals often changes a share by 10 to 60% of itself, and typically moves a centre by 0.1 eV, or by 0.3 for an early metal's d and 0.7 for a metal's p."}, "notes": ["Our DFT code projects the states on free atoms' orbitals, made orthogonal by Löwdin's method, and our own script averages over energy, so counts and shares are approximate.", "A shell's centre is the mean energy of the middle 80% of its filled states, over all its element's atoms, and its marks are the means around their 10% and 90% points. Its count includes its share of the bonds, so a formally empty shell has one too.", "Energies are from the Fermi level, and states are counted down to −12 eV, or −17 for La 5d and P 3p. A shell may have gaps between its marks, so its centre is a mean and needn't be a level. Weight in a distant band can pull a mark far out, and the centre too.", "Densities of states are of both spins, and are converged to about 5%, except beside narrow peaks and in dips. Those at the Fermi level are averaged over about 0.1 eV, so beside a steep edge they take in its tail.", "The rest of the states lies in shells that aren't named, such as most elements' outer s, or in no orbital, as between the atoms. Most metals' empty p shells aren't projected on, so their neighbours' counts and shares take in part of that weight.", "The d shell of La is wide enough to take in part of the neighbours' states, so its weight in the filled states and at the Fermi level can be too high.", "The f shell of La is empty in the free atom, so its count is mixed in from other states, and its weight in the filled states and at the Fermi level depends much on the projection."], "structure": {"cell": {"a": 4.194, "c": 9.705}, "sites": [["La", "2g", 0, 0.5, 0.2657], ["Pd", "1a", 0, 0, 0], ["Pd", "1b", 0.5, 0.5, 0], ["Pd", "1c", 0.5, 0.5, 0.5], ["P", "2g", 0, 0.5, 0.635], ["P", "2g", 0, 0.5, 0.8645]], "relaxed_in": "r²SCAN", "starting_structure": "a calculated one, made by putting other elements into a structure from the Materials Project or the Crystallography Open Database and relaxing it with the learned potential PET-OMat"}, "values": {"filled_shells": {"La 5d": {"electrons_per_atom": 2.1, "centre_eV": -3.25, "lower_mark_eV": null, "upper_mark_eV": -0.6}, "La 4f": {"electrons_per_atom": 0.2, "centre_eV": -2.06, "lower_mark_eV": -5.6, "upper_mark_eV": -0.2}, "Pd 4d": {"electrons_per_atom": 9.2, "centre_eV": -3.62, "lower_mark_eV": -5.6, "upper_mark_eV": -1.5}, "P 3p": {"electrons_per_atom": 3.6, "centre_eV": -4.1, "lower_mark_eV": -6.9, "upper_mark_eV": -1.0}}, "states_at_the_fermi_level_per_eV_per_atom": 0.34, "mean_states_per_eV_per_atom_in_ranges_from_the_fermi_level": {"−1.5 to 0 eV": 0.48, "−0.3 to 0 eV": 0.35, "0 to 0.3 eV": 0.3, "0 to 1.5 eV": 0.32}, "shares_at_the_fermi_level_percent": {"P 3p": 37, "Pd 4d": 26, "La 5d": 22, "La 4f": 7, "the rest": 9}, "states_at_the_fermi_level_per_eV_per_atom_of_its_element": {"La 5d": 0.33, "La 4f": 0.099, "Pd 4d": 0.26, "P 3p": 0.28}}, "ground_state": {"method": "r²SCAN", "program": "our DFT code", "energy_above_hull_meV_per_atom": 9, "magnetic_order": "none"}, "notes_on_the_results": {"notes": ["Part of La 5d lies far down, among the s bands, which pull its lower mark down to −9.3 eV, so that isn't given as a value.", "Within 1.5 eV of the Fermi level the density of states, per eV and atom and averaged over about 0.1 eV, is highest (0.71) at −1.00 eV. Within 1.5 eV of the Fermi level it is lowest (0.20) at +0.50 eV."]}, "run_times": {"this_property": ["Our DFT code, r²SCAN single point with density of states (9 atoms, 324 k-points, 1,792-point k-mesh for the density of states): 20 s on 16 vCPUs (AMD EPYC)."]}}